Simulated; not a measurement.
{"formula": "LiCrSnF6", "space_group": "P312", "property": "electric field gradients and quadrupole couplings", "method": {"name": "r²SCAN+U (U = 1 eV on Cr)", "program": "dft", "known_error": "In our tests on 74 crystals, none a known magnet or with a U, 83 quadrupole couplings lay typically 10% from the measured ones, but small ones can be far off, and in four salts with nearly degenerate d orbitals Fe's Mössbauer splittings were mostly 1.6 to 3 times too large."}, "notes": ["The gradients are for atoms at rest. Vzz is the tensor's principal value of largest size. A coupling is the size of eQVzz/h, for the isotope's tabulated quadrupole moment Q (Stone, IAEA, INDC(NDS)-0833, 2021).", "Spin–orbit coupling is left out, which can move the gradients at and beside Sn. In our tests it moved some heavy elements' by next to nothing, and Bi's in Bi₂Se₃ by over half.", "The gradients are those of the magnetic state, whose order, uneven filling of the orbitals or slight distortion can give a site a gradient or an asymmetry that the structure's symmetry forbids. Where it makes a site's atoms differ, the largest is given. An NQR line leaves out the hyperfine field of that order, which would split it.", "The remaining notes are on the crystal's structure and ground state.", "In our tests on five chlorides and bromides, the gap in r²SCAN with a U was up to 1.5 eV too narrow. We have tested no fluoride, whose gap may be several eV too narrow.", "r²SCAN+U can choose the wrong magnetic order, or give one to a crystal that really has none."], "caution": "The crystal's structure or ground state is in some doubt; see the notes after the results.", "structure": {"cell": {"a": 5.161, "c": 5.166}, "sites": [["Li", "1a", 0, 0, 0], ["Cr", "1c", "1/3", "2/3", 0], ["Sn", "1f", "2/3", "1/3", 0.5], ["F", "6l", 0.0384, 0.3487, 0.7915]], "relaxed_in": "r²SCAN+U (U = 1 eV on Cr)", "starting_structure": "a calculated one from the Alexandria database"}, "values": {"sites": {"Li": {"Vzz_1e21_V_per_m2": -0.017, "asymmetry": 0.0, "Vzz_axis": "along c", "isotope": "7Li", "quadrupole_coupling_size_MHz": 0.016, "highest_NQR_line_MHz": 0.008}, "Cr": {"Vzz_1e21_V_per_m2": 0.31, "asymmetry": 0.0, "isotope": "53Cr", "quadrupole_coupling_size_MHz": 1.12, "highest_NQR_line_MHz": 0.56}, "Sn": {"Vzz_1e21_V_per_m2": -3.22, "asymmetry": 0.0}, "F": {"Vzz_1e21_V_per_m2": 7.93, "asymmetry": 0.48}}}, "ground_state": {"method": "r²SCAN+U", "program": "dft", "energy_above_hull_meV_per_atom": 24, "magnetic_order": "ferromagnetic", "kind_of_order_is_decided_in_this_method": false}, "notes_on_the_results": {"notes": ["The remaining notes are on the crystal's structure and ground state.", "The magnetic order is undecided, since the lowest states are too close to rank with confidence.", "The gap depends on the order: in r²SCAN+U and on the same k-points, another state, with opposed spins and no net moment, has a gap that is 0.34 eV wider."]}, "run_times": {"this_property": ["r²SCAN+U single point with electric field gradients (9 atoms, 8×8×8 k-mesh, spin-polarised): 59 s on 4 vCPUs (Intel Xeon)."]}}